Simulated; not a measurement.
{"formula": "Y4Zn2In5", "space_group": "P2/m", "property": "optical response and colour of a metal", "method": {"name": "r²SCAN", "program": "dft", "known_error": "In our tests on 21 metals, its reflectance near 633 nm missed the measured one by 4 percentage points in the median, but by 19 to 28 in copper, TiN and AuAl₂, and in an earlier test by 38 in VN."}, "notes": ["The spectrum is that of independent particles, without local fields or spin–orbit coupling. The free electrons' damping isn't calculated, but taken as 0.1 eV. The transitions between bands are smeared by 0.1 eV, and their lifetimes, which would smooth peaks and dips, are left out.", "A reflectance is a flat surface's at normal incidence, and the colour is that of its mirror reflection in daylight. They and ε are means over polarisations. The film is free-standing and has that mean ε, and the sunlight is AM1.5G. The sphere is far smaller than the wavelength, and a value for a range is a mean over photon energy. The dip is the lowest clear local minimum from 390 to 750 nm, and its place is only rough.", "The lowest plasmon is taken as the first energy at which ε₁ rises through zero with an ε₂ under 2, or under 5 if that zero is sharp. The strongest peak of energy loss can lie far higher. Over 8 eV ε₁ often grazes zero, so the plasmon can be many eV wide, and another zero could have counted. Its energy hasn't been tested against measurement."], "values": {"unscreened_plasma_energy_of_free_electrons_eV": 3.78, "least_unscreened_plasma_energy_over_polarisations_eV": 2.76, "polarisation_of_plasmon_and_onset": "in the direction in which the crystal conducts best", "lowest_plasmon_eV": 12.71, "interband_onset_eV": null, "reflectance_percent": {"450 nm": 52, "550 nm": 53, "633 nm": 52, "650 nm": 52}, "permittivity_at_633_nm": {"ε1": 0.44, "ε2": 19}, "dip_in_reflectance": {"wavelength_nm": 510, "reflectance_percent": 52}, "interband_ε2": {"0.5 eV": 75, "0.75 eV": 41, "1 eV": 27, "1.25 eV": 20, "1.5 eV": 18, "2 eV": 19, "3 eV": 15, "5 eV": 6.2}, "colour_CIELAB": {"L*": 78, "a*": 0, "b*": 0, "C*": 1}, "sunlight_absorbed_by_an_opaque_piece_percent": 41, "daylight_through_a_10_nm_film_percent": 24, "width_of_hyperbolic_range_eV": 0.0, "absorption_of_a_small_sphere_in_water_um2_per_um3": {"400 to 700 nm": 16, "700 to 1350 nm": 6.6}, "mean_interband_ε2_from_800_to_2500_nm": 32}, "structure": {"cell": {"a": 7.645, "b": 3.697, "c": 9.573, "beta": 94.51}, "sites": [["Y", "2m", 0.2532, 0, 0.5668], ["Y", "2m", 0.3157, 0, 0.1319], ["Zn", "2n", 0.4338, 0.5, 0.3731], ["In", "1b", 0, 0.5, 0], ["In", "2n", 0.056, 0.5, 0.3183], ["In", "2n", 0.3336, 0.5, 0.8462]], "relaxed_in": "r²SCAN", "starting_structure": "a calculated one from the Alexandria database"}, "ground_state": {"method": "r²SCAN", "program": "dft", "energy_above_hull_meV_per_atom": 89, "magnetic_order": "none"}, "notes_on_the_results": {"notes": ["The free electrons' plasma energy is 3.78 eV (4.8 along b, 3.5 nearly perpendicular to the bc plane and 2.8 at 10° from c). The plasmon is given for light polarised in the direction in which the crystal conducts best. With the transitions between bands, the lowest plasmon lies at 12.71 eV, where that polarisation's ε₁ rises through zero and ε₂, with the free electrons' part, is 0.31.", "For light polarised in the direction in which the crystal conducts best, the ε₂ of the transitions between bands is already over 1 at 0.3 eV, the lowest energy that is looked at, so no onset is given. A clear window, in which it stays under 1 just above the plasmon, is looked for only where the plasmon lies under 5 eV.", "At 633 nm, by axis, ε is −1.4 + 17i along b, −0.20 + 20i nearly perpendicular to the ab plane and 2.9 + 20i at 6° from a. Depending on the polarisation, the reflectance runs from 51 to 54%, a contrast of 3 points.", "The absorption of a small sphere of it in water has no strong, clear peak between 0.5 and 5 eV, but rises to 87 μm² per μm³ by 5 eV. The sphere's plasmon needs ε₁ near −3.5 and a small ε₂.", "From 1.25 eV to 2.45 eV, ε₁ is negative for one polarisation and positive for another. But to count as hyperbolic it has to be larger in size than ε₂ in both, and no such range is 0.05 eV wide. Within that stretch it comes nearest at 1.50 eV, where ε is −4.8 + 17i at 23° from c and 5.6 + 20i at 28° from a."]}, "run_times": {"this_property": ["r²SCAN single point with independent-particle optics (11 atoms, 240 k-points, 120-point k-mesh for the optics, 164 bands, k·p interpolation between the k-points): 54 s on 16 vCPUs (AMD EPYC)."]}}